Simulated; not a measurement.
{"material": "amorphous La₅₀Ti₅₀", "nominal_atomic_percent": {"La": 50.0, "Ti": 50.0}, "how_its_cells_were_made": "The learned potential PET-MAD-S 1.6 cooled 6 melts of about 100 atoms (starting temperature 1400 to 1500 K) at 11 to 12 K/ps, with its pressure corrected to DFT's, to 45% of their starting temperature, and then to 300 K in a few ps. VASP, in r²SCAN at one k-point, without spin, then relaxed each glass's atoms and volume at 0 K. So fast a quench leaves more disorder than a real glass has, and the composition may really crystallise or unmix.", "caution": "Some of these results are doubtful; see the notes after them.", "cell": "Number 6 of 6. One cell's values scatter about the glass's.", "atoms_in_the_cell": {"La": 50, "Ti": 50}, "structure": {"method": "A learned potential's quench, relaxed in r²SCAN by VASP.", "cubic_cell_side_angstrom": 13.913, "positions_angstrom": {"La": [[5.55, 1.2, 4.7], [11.91, 7.61, 1.95], [12.8, 7.81, 5.6], [12.92, 9.17, 12.2], [2.46, 2.03, 11.44], [2.8, 3.49, 5.35], [7.21, 1.77, 1.75], [1.34, 3.78, 1.89], [12.49, 0.76, 9.89], [6.96, 4.37, 6.13], [12.85, 1.32, 2.17], [12.7, 0.57, 6.38], [9.67, 5.86, 6.52], [12.53, 7.58, 9.22], [1.28, 13.08, 0.95], [9.58, 1.68, 11.7], [4.52, 6.36, 4.99], [1.92, 6.67, 6.96], [6.12, 1.35, 11.93], [1.76, 6.93, 10.59], [5.14, 4.59, 2.25], [7.78, 4.36, 13.42], [3.14, 8.97, 13.21], [8.86, 7.47, 9.22], [1.53, 2.02, 8.27], [13.6, 1.96, 12.99], [10.02, 2.24, 4.04], [10.22, 2.88, 7.97], [10.1, 0.37, 0.58], [8.42, 0.75, 6.28], [1.55, 12.33, 11.75], [11.41, 3.95, 0.87], [0.22, 5.95, 13.34], [0.65, 9.6, 1.18], [1.77, 7.0, 3.01], [5.46, 7.58, 10.74], [5.21, 8.3, 2.31], [12.04, 12.14, 12.27], [3.69, 1.5, 0.94], [3.76, 4.94, 12.81], [4.02, 4.8, 8.93], [12.9, 4.2, 4.53], [7.82, 4.5, 10.03], [7.04, 7.49, 13.47], [11.74, 4.51, 11.15], [5.7, 1.97, 8.49], [13.46, 4.48, 7.68], [8.65, 5.56, 2.95], [10.05, 7.24, 12.55], [1.34, 0.65, 4.47]], "Ti": [[11.38, 12.98, 3.65], [6.03, 7.41, 7.5], [8.46, 11.37, 8.78], [3.41, 11.29, 7.96], [9.79, 10.29, 13.63], [7.32, 10.4, 1.09], [7.36, 11.82, 6.3], [4.11, 11.34, 1.04], [0.92, 4.12, 10.69], [8.03, 10.17, 11.36], [3.34, 13.9, 7.07], [2.84, 10.68, 3.29], [9.47, 11.51, 2.17], [4.64, 12.13, 5.58], [0.93, 12.55, 8.34], [5.62, 11.18, 3.37], [6.06, 10.09, 8.61], [3.63, 8.72, 8.42], [9.56, 12.47, 10.86], [1.54, 10.08, 9.86], [1.8, 11.74, 5.71], [8.05, 10.15, 4.21], [12.82, 11.4, 6.04], [10.87, 9.87, 7.26], [9.97, 8.27, 4.63], [10.74, 12.56, 8.12], [5.84, 10.71, 12.83], [8.28, 0.17, 9.16], [3.89, 13.16, 3.07], [7.88, 13.02, 3.76], [0.85, 9.85, 7.43], [9.88, 11.77, 5.46], [12.05, 11.59, 1.33], [6.52, 12.35, 10.59], [5.71, 9.58, 5.86], [3.05, 9.25, 5.65], [10.45, 9.9, 10.05], [12.77, 10.92, 9.12], [4.14, 10.7, 10.63], [13.91, 11.86, 3.38], [5.74, 12.99, 8.06], [0.61, 9.66, 4.5], [4.49, 12.93, 12.64], [7.37, 7.53, 4.94], [6.2, 12.92, 1.21], [9.04, 8.68, 2.04], [8.17, 9.24, 6.86], [3.63, 13.45, 9.78], [7.94, 12.43, 13.09], [11.54, 10.33, 3.75]]}}, "density": {"method": "The volume that VASP's r²SCAN gave after the learned potential's quench.", "known_error": "Against 31 measured amorphous metals it was 3% high on average, and its root-mean-square error in a change was 9%.", "g_per_cm3": 5.76}, "resistivity": {"method": "Calculated by the Kubo–Greenwood formula, in r²SCAN without spin, by our plane-wave PAW DFT code, at 500 eV on a shifted 3×3×3 mesh. The formula's delta function is broadened to a half-width of 0.1 eV at 1/e of its height. The conductivity is averaged over the axes. The structure is VASP's relaxed one, with no thermal motion, so the temperature enters only by the Fermi function. Spin–orbit coupling, localisation beyond the cell, and a real sample's impurities, voids and surfaces are left out.", "known_error": "It narrowly missed our bar on 93 measured amorphous metals with under 40% of Mn, Fe and Co. It was about 10% low on average, and the root-mean-square error of the logarithm was 26% (32% among films), against 53% for one constant. By a split made afterwards, the 71 that are based on transition metals give 21% against 28%, with 83% of clearly different pairs in the right order, where our bar is 85%. All ten that measure over 300 µΩ cm came out at 0.4 to 0.7 of that. Only one of the 93 held nitrogen, and none was a boride or phosphide of an early transition metal.", "cautions": ["Some of these results are doubtful; see the notes after them."], "at_300_k_microohm_cm": 164.0, "at_other_broadenings_microohm_cm": {"0.05 eV": 174.0, "0.2 eV": 154.0, "0.4 eV": 145.0}, "notes_on_the_results": {"cautions": ["In this cell, the program found no broadening at which the conductivity is level at 300 K.", "Among the checked alloys that were calculated at 100 to 200 µΩ cm, one constant did as well as this method (22%), so a small difference from another such alloy may not be real."]}}, "density_of_states": {"method": "Our sums over the same levels, in r²SCAN without spin, by our plane-wave PAW DFT code, each broadened by exp(−x²/s²) with s = 0.15 eV, and counting both spins.", "known_error": "It wasn't checked against measurements. A measured Sommerfeld coefficient is larger than the bare one, by the electrons' coupling to vibrations and spins.", "at_the_fermi_level_per_ev_and_atom": 1.3}, "notes_on_the_results": {"caution": ["Some or all of this alloy's cells have partly unmixed, into domains about as wide as a cell. So the values can depend on the cell's size, and needn't be a uniform glass's."]}, "run_times": ["r²SCAN ground state and Kubo–Greenwood sums in our DFT code (100 atoms): 753 s on 16 vCPUs (AMD EPYC)."]}